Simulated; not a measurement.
{"formula": "BaCoSbO5", "space_group": "C2/c", "property": "orbital make-up of the electronic states", "method": {"name": "r²SCAN+U (U = 2.3 eV on Co), with Löwdin's projections of the states", "program": "our DFT code", "known_error": "In our tests on eleven compounds of Cr to Ni, VASP's U, which acts on other orbitals than our DFT code's, gave the d states 1 to 9 points more of the valence edge, in one made the lowest empty state another band's, and moved the d states' centre up by up to 0.4 eV and the anion's p down by up to 0.6 in the five where those were compared, while another choice of orbitals often changes a share by 10 to 60% of itself."}, "notes": ["Our DFT code projects the states on free atoms' orbitals, made orthogonal by Löwdin's method, and our own script averages over energy, so counts and shares are approximate.", "A shell's centre is the mean energy of the middle 80% of its filled states, over all its element's atoms, and its marks are the means around their 10% and 90% points. Its count includes its share of the bonds, so a formally empty shell has one too.", "What a shell has below the lowest energy that is counted, as in the 2s bands of N, O and F, is left out, so its count can be short.", "Energies are from the valence-band top, and states are counted down to −12 eV, or −17 for Ba 5p and Sb 5s. A shell may have gaps between its marks, so its centre is a mean and needn't be a level. Weight in a distant band can pull a mark far out, and the centre too.", "The U lowers the filled states of the shell that it acts on and raises the empty ones, so these figures depend on its size.", "The shares of the highest filled and the lowest empty state are means over any states that are degenerate with them. Those within 0.3 eV can differ, since a flatter band nearby can outweigh that state.", "The rest of the states lies in shells that aren't named, such as most elements' outer s, or in no orbital, as between the atoms. Most metals' empty p shells aren't projected on, so their neighbours' counts and shares take in part of that weight.", "The empty d shell of Ba is projected on for the shares, and not for the counts.", "The d shell of Ba is wide enough to take in part of the neighbours' states, so its weight in the filled states can be too high.", "These states are calculated without spin–orbit coupling, which would split Ba 5p and Sb 5p.", "The remaining notes are on the crystal's structure and ground state.", "In our tests on oxides, the gap in r²SCAN with a U missed measured ones by 0.5 eV on average, and was about as often too wide as too narrow.", "r²SCAN+U can choose the wrong magnetic order, or give one to a crystal that really has none."], "caution": "The crystal's structure or ground state is in some doubt; see the notes after the results.", "structure": {"cell": {"a": 6.879, "b": 9.625, "c": 7.419, "beta": 111.55}, "sites": [["Ba", "4e", 0, 0.3358, 0.25], ["Co", "4e", 0, 0.6866, 0.25], ["Sb", "4a", 0, 0, 0], ["O", "4e", 0, 0.0643, 0.25], ["O", "8f", 0.088, 0.1909, 0.5964], ["O", "8f", 0.1975, 0.4331, 0.9192]], "relaxed_in": "r²SCAN+U (U = 2.3 eV on Co)", "starting_structure": "a calculated one from the Alexandria database"}, "values": {"filled_shells": {"Ba 5p": {"electrons_per_atom": 5.9, "centre_eV": -10.06, "lower_mark_eV": -10.2, "upper_mark_eV": -8.3}, "Co 3d": {"electrons_per_atom": 6.8, "centre_eV": -4.29, "lower_mark_eV": -6.4, "upper_mark_eV": -0.9}, "Sb 5s": {"electrons_per_atom": 0.7, "centre_eV": -8.24, "lower_mark_eV": -9.2, "upper_mark_eV": -4.8}, "Sb 5p": {"electrons_per_atom": 1.1, "centre_eV": -4.82, "lower_mark_eV": -6.9, "upper_mark_eV": -2.6}, "O 2p": {"electrons_per_atom": 5.2, "centre_eV": -2.3, "lower_mark_eV": -5.9, "upper_mark_eV": -0.6}}, "shares_within_0.3_eV_of_the_valence_band_top_percent": {"O 2p": 64, "Co 3d": 31, "Ba 5d": 1, "the rest": 3}, "shares_within_0.3_eV_of_the_conduction_band_bottom_percent": {"Co 3d": 71, "O 2p": 26, "Ba 5d": 1, "the rest": 2}, "shares_of_the_highest_filled_state_percent": {"O 2p": 66, "Co 3d": 30, "Ba 5d": 1, "the rest": 2}, "shares_of_the_lowest_empty_state_percent": {"Co 3d": 75, "O 2p": 21, "Sb 5p": 1, "the rest": 2}}, "ground_state": {"method": "r²SCAN+U", "program": "our DFT code", "energy_above_hull_meV_per_atom": 75, "magnetic_order": "antiferromagnetic"}, "notes_on_the_results": {"notes": ["The highest energy at which Ba 5p holds most of the states is −9.91 eV, and the next band begins 0.65 eV above that.", "The remaining notes are on the crystal's structure and ground state.", "The electrons with a U may settle in several states, and this is the lowest that a search found in this cell."]}, "run_times": {"this_property": ["Our DFT code, r²SCAN+U single point with density of states, 2 runs (32 atoms, 48 k-points, 432-point k-mesh for the density of states, spin-polarised): 6.0 to 6.1 min each on 16 vCPUs (AMD EPYC).", "Of these, the runs added for the analysis of the shells (methods run: r²SCAN+U) used 96 vCPU-minutes.", "Of these, the runs added for the analysis of the band edges (methods run: r²SCAN+U) used 98 vCPU-minutes.", "A calculation may also rest on runs that weren't added for it."]}}